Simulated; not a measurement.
{"formula": "C14H10O2N2Cl2", "space_group": "P-1", "property": "relaxed structure and formation energy", "method": {"name": "r²SCAN+rVV10", "program": "dft", "known_error": "On molecular and organic crystals with hydrogen in our tests, none with a Hubbard U, it put 14 formation energies 0.1 eV per atom below their measured enthalpies, and made volumes 5% too small, on average. Its competing phases and elements may have used any of our builds. Put on one zero, their energies agreed within 0.13 meV per atom in nine of ten, but about one magnetic run in fifty ended in another state."}, "notes": ["The hull is built from a list of measured and predicted phases of these elements, in the same method. Most of those were relaxed by a learned potential and then loosely by DFT, which in a few left the potential's cell as it was.", "The formation energy leaves out zero-point energy, which matters with so much hydrogen.", "The cohesive energy is relative to free atoms, and not to free molecules.", "An organic compound can lie far above the hull and still keep, since its bonds change only over high barriers.", "A label such as C1 counts that element's sites, in the structure's order.", "The formation energy is relative to graphite, H₂ molecules, O₂ molecules, N₂ molecules and Cl₂ molecules.", "Our list of phases has no other structure of this formula, so none was compared."], "caution": "Some of these results are doubtful; see the notes after them.", "values": {"formation_energy_eV_per_atom": -0.124, "energy_above_hull_meV_per_atom": 334, "cohesive_energy_eV_per_atom": 5.1, "band_gap_eV": 1.95, "gap_is_direct": false, "least_direct_gap_eV": 2.05, "density_g_per_cm3": 1.66, "volume_Å3_per_atom": 10.32, "magnetic_order": "none", "dimensions_of_bonding": 0, "is_polar": false, "nearest_neighbours_Å": {"H–O": 1.0, "C–H": 1.08, "C–N": 1.3, "C–O": 1.34, "C–C": 1.38, "C–Cl": 1.74}, "neighbours": {"C1": "3 C (1 at 1.40, 1 at 1.42 and 1 at 1.43 Å)", "C2, C6 and C7": "1 H at 1.08 Å and 2 C at 1.38 to 1.40 Å (C–C–C 120°)", "C3": "1 H at 1.09 Å, 1 N at 1.30 Å and 1 C at 1.43 Å (N–C–C 121°)", "C4": "2 C at 1.38 and 1.39 Å (121° apart) and 1 Cl at 1.74 Å", "C5": "1 O at 1.34 Å and 2 C at 1.40 and 1.42 Å", "H1, H2, H4 and H5": "1 C at 1.08 to 1.09 Å", "H3": "1 O at 1.00 Å, facing 1 N at 1.68 Å (O–H···N 148°)", "O": "1 H at 1.00 Å and 1 C at 1.34 Å", "N": "1 C at 1.30 Å and 1 N at 1.37 Å (C–N–N 114°)", "Cl": "1 C at 1.74 Å"}, "lowest_mixture_of_other_formulas": [{"formula": "C", "share_of_atoms": 0.45}, {"formula": "NH4Cl", "space_group": "P-43m", "share_of_atoms": 0.4, "formation_energy_eV_per_atom": -0.706, "structure_is_from": "the Materials Project"}, {"formula": "H2O", "space_group": "R-3", "share_of_atoms": 0.1, "formation_energy_eV_per_atom": -1.067, "structure_is_from": "the Materials Project"}, {"formula": "CO2", "space_group": "Pa-3", "share_of_atoms": 0.05, "formation_energy_eV_per_atom": -1.384, "structure_is_from": "the Materials Project"}], "energy_above_that_mixture_meV_per_atom": 334}, "measured": ["Measured at 296 K: a = 6.165 Å, b = 7.192 Å, c = 7.829 Å, α = 74.97°, β = 81.92° and γ = 79.84° (Fan et al., Zeitschrift für Kristallographie - New Crystal Structures, 2022; COD 8105177). The relaxed volume is 5.7% smaller. In the measured cell, the relaxed fractional coordinates put every atom but H within 0.12 Å of its measured place, and every H within 0.25 Å. A measured place of H is often rough, above all where it was found with X-rays, which hardly see H and put it too near the atom that it is bonded to.", "Measured: volume 11.45 Å³/atom (293 K, diffraction).", "Measured: volume 10.95 Å³/atom (296 K, diffraction)."], "structure": {"cell": {"a": 5.981, "b": 7.032, "c": 7.624, "alpha": 77.76, "beta": 83.51, "gamma": 82.63}, "sites": [["C", "2i", 0.0506, 0.1803, 0.1112], ["C", "2i", 0.0598, 0.6336, 0.2347], ["C", "2i", 0.1114, 0.078, 0.2857], ["C", "2i", 0.161, 0.2847, 0.7948], ["C", "2i", 0.1745, 0.7382, 0.9188], ["C", "2i", 0.2172, 0.1943, 0.9652], ["C", "2i", 0.2256, 0.6438, 0.0921], ["H", "2i", 0.1033, 0.5626, 0.3688], ["H", "2i", 0.2867, 0.0163, 0.3014], ["H", "2i", 0.2721, 0.8267, 0.6734], ["H", "2i", 0.3895, 0.134, 0.989], ["H", "2i", 0.3964, 0.5778, 0.115], ["O", "2i", 0.3409, 0.7509, 0.785], ["N", "2i", 0.04, 0.9453, 0.5778], ["Cl", "2i", 0.3658, 0.2972, 0.6127]], "relaxed_in": "r²SCAN+rVV10", "before_relaxation": {"source": "a measured one from the Crystallography Open Database", "space_group": "P-1", "cell": {"a": 6.165, "b": 7.192, "c": 7.829, "alpha": 74.97, "beta": 81.92, "gamma": 79.84}, "sites": [["C", "2i", 0.0404, 0.18, 0.1128], ["C", "2i", 0.0626, 0.6333, 0.2286], ["C", "2i", 0.1007, 0.0788, 0.2879], ["C", "2i", 0.1522, 0.2876, 0.8027], ["C", "2i", 0.1783, 0.7419, 0.9198], ["C", "2i", 0.2046, 0.1967, 0.9707], ["C", "2i", 0.2262, 0.6472, 0.0905], ["H", "2i", 0.0965, 0.5704, 0.3434], ["H", "2i", 0.2488, 0.0313, 0.3036], ["H", "2i", 0.2982, 0.8086, 0.6941], ["H", "2i", 0.3509, 0.1457, 0.9903], ["H", "2i", 0.3712, 0.5923, 0.1117], ["O", "2i", 0.3469, 0.7561, 0.79], ["N", "2i", 0.0439, 0.9472, 0.5784], ["Cl", "2i", 0.3579, 0.304, 0.6251]]}}, "notes_on_the_results": {"notes": ["DFT reaches this structure both by itself and after a learned potential has taken the relaxation's first steps. No distortion of lower symmetry was looked for, except any that an order of spins or orbitals brings, so the crystal may be unstable against one.", "Its volume ends 6% smaller than in the measured structure from which it began. The calculation leaves out thermal and zero-point expansion.", "The strongest bonds, judged by their lengths, form separate C₁₄H₁₀O₂N₂Cl₂ groups, and the shortest contact between those is H–H at 2.15 Å. Between atoms other than H it is C–C at 3.29 Å.", "No moments survive from a start with parallel spins.", "The band gap is indirect, from the zone-boundary point k = (0.5, 0.5, 0.5) to the zone-boundary point k = (0.5, 0, 0.5). The least direct gap lies at the zone-boundary point k = (0.5, 0, 0.5). Here k is in the reciprocal axes of the conventional cell.", "In our tests on crystals of molecules, so narrow a gap in r²SCAN+rVV10 was typically 25 to 40% narrower than HSE06's, which may itself be too narrow."]}, "run_times": {"relaxation_and_ground_state": ["The learned potential PET-MAD, first guess at the structure, which DFT may not use (30 atoms): 20 s on 4 vCPUs (Intel Xeon).", "r²SCAN+rVV10 single point, 2 runs (30 atoms, 36 k-points, spin-polarised): 6 to 12 s each on 16 vCPUs.", "r²SCAN+rVV10 relaxation, 5 runs (30 atoms): from 10 s (36 k-points, 2 steps) to 36 s (36 k-points, 15 steps) on 16 vCPUs, summing to 1.7 min.", "r²SCAN+rVV10 single point with band energies, 2 runs (30 atoms, 36 k-points): 7 s (bands at 29 k-points) and 11 s (bands at 126 k-points) on 16 vCPUs (Intel Xeon).", "Together these used 38 vCPU-minutes."]}}